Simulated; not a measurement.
{"formula": "NaPHSe3", "space_group": "C2/m", "property": "refractive index and optical absorption", "method": {"name": "r²SCAN by independent particles, moved to HSE06's gap, without excitons, local fields, phonons or spin–orbit coupling", "program": "dft", "known_error": "In our tests on 54 crystals with direct gaps over 1.2 eV, it missed the refractive index measured below the gap by 3% on average, while Abbe numbers were about a quarter too high, and absorption near the edge was often only half the measured."}, "notes": ["Local fields, which are strong in a molecule or a molecular ion, would lower the index most along its bonds, and can halve the birefringence.", "The onsets share the error of HSE06's gap. In our tests on 150 semiconductors to which it gave 1 to 4 eV, HSE06 missed the measured gap by 0.3 eV on average, and was up to about 1 eV too narrow in ionic ones.", "The remaining notes are on the crystal's structure and ground state.", "The gap in r²SCAN is typically 20 to 30% too narrow, by our tests."], "structure": {"cell": {"a": 11.757, "b": 7.591, "c": 6.928, "beta": 116.23}, "sites": [["Na", "4i", 0.207, 0, 0.6834], ["P", "4i", 0.4706, 0, 0.3211], ["H", "4g", 0, 0.2701, 0], ["Se", "4i", 0.269, 0, 0.1472], ["Se", "8j", 0.0709, 0.2631, 0.2836]], "relaxed_in": "r²SCAN", "starting_structure": "a calculated one from the Alexandria database"}, "values": {"refractive_index_at_long_wavelengths": 2.43, "electronic_permittivity": 5.93, "refractive_index_at_589_nm": 2.65, "refractive_index_at_589_nm_by_polarisation": {"along b": 2.53, "at 42° from c": 2.67, "at 16° from a": 2.74}, "birefringence_at_long_wavelengths": 0.16, "birefringence_at_589_nm": 0.205, "abbe_number": null, "onset_of_direct_absorption_at_1_per_μm_eV": 2.64, "onset_above_band_gap_eV": 0.49, "onset_of_direct_absorption_at_10_per_μm_eV": 3.19, "direct_absorption_at_589_nm_per_μm": 0, "efficiency_of_an_ideal_solar_cell_0.5_μm_thick_by_direct_absorption_percent": 10.9}, "ground_state": {"method": "r²SCAN", "program": "dft", "energy_above_hull_meV_per_atom": 42, "magnetic_order": "none"}, "notes_on_the_results": {"notes": ["Every transition is moved up by 0.56 eV, which makes the least direct gap 2.20 eV, as in HSE06. The band gap in HSE06 is 2.14 eV, and without phonons nothing is absorbed between the two.", "The transition across r²SCAN's least direct gap, at Γ, is weak: its Kane energy 2|p|²/m is 0.11 eV, as a mean over polarisations. The first transition at that point whose mean Kane energy is 1 eV or more lies 0.72 eV higher.", "Direct absorption that is under 1 per μm, but can still matter in a thick piece, begins at the least direct gap of 2.20 eV.", "Some polarisation reaches 1 per μm at 2.32 eV, and at 2.93 eV all of them do, a spread of 0.62 eV. The first polarisation lies along b and the last at 42° from c, 90° apart. In between, the strongest absorption falls back to 1.5 per μm, at 2.59 eV.", "Up to 9 eV, the mean ε₂, smoothed by 0.1 eV, has peaks of 7.9 at 4.7 eV, 7.3 at 5.9 eV, 6.5 at 7.2 eV and 7.1 at 8.2 eV.", "The mean index rises by 0.2157 from 656 to 486 nm, for an Abbe number of 7.7, which doesn't count, since the crystal absorbs at or near those wavelengths.", "Sunlight (AM1.5G) offers 11.6 mA/cm² above the band gap of 2.14 eV, of which a film 500 nm thick on a mirror, with no reflection at its front, absorbs 6.5 by direct transitions. With only the radiative loss of a perfect absorber with that gap, a film's efficiency would be 10.9%."]}, "run_times": {"this_property": ["HSE06 single point with band energies (12 atoms, 36 k-points, bands at 7 k-points): 12 s on 16 vCPUs (Intel Xeon).", "r²SCAN single point with independent-particle optics (12 atoms, 60 k-points, 115 bands, k·p interpolation between the k-points): 75 s on 4 vCPUs (Intel Xeon).", "r²SCAN single point with independent-particle optics (12 atoms, 60 k-points, 1 k-point for the optics, 21 empty bands): 26 s on 4 vCPUs (Intel Xeon).", "Together these used 9.9 vCPU-minutes."]}}